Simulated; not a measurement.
{"formula": "Zr2N", "space_group": "I4_1/amd", "property": "Bader charges", "method": {"name": "r²SCAN, with Bader's analysis of the density", "program": "our DFT code", "known_error": "In our tests on over 100 crystals, our DFT code's and VASP's mean charges of an element differed by 0.01 e in the median, and by about 0.3 e at most, in perchlorates, where our DFT code's match a calculation with all the electrons."}, "notes": ["A Bader charge is not an oxidation state: in a salt it's usually smaller, and in an alloy it also counts how the atoms share the space.", "Our own script averages the atoms' charges, and gives any maximum of the density on a bond between two like atoms of a non-metal or metalloid to those atoms.", "Electrons between the atoms, as in an electride, count as an atom's unless the density has a maximum there."], "values": {"mean_charges_e": {"Zr": 1.04, "N": -2.09}, "mean_basin_volumes_Å3": {"Zr": 18.2, "N": 12.8}}, "structure": {"origin_choice": 2, "cell": {"a": 4.522, "c": 9.634}, "sites": [["Zr", "8e", 0, 0.25, 0.1075], ["N", "4a", 0, 0.75, 0.125]], "relaxed_in": "r²SCAN", "starting_structure": "a calculated one from the Alexandria database"}, "ground_state": {"method": "r²SCAN", "program": "our DFT code", "energy_above_hull_meV_per_atom": 5, "magnetic_order": "none"}, "notes_on_the_results": {"notes": ["The remaining notes are on the crystal's structure and ground state.", "The crystal lies 5 meV per atom above another structure of this formula, one from the Materials Project in space group P4_2/mnm."]}, "run_times": {"this_property": ["Our DFT code, r²SCAN single point with Bader charges (6 atoms, 864 k-points): 13 s on 4 vCPUs (AMD EPYC)."]}}